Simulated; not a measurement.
{"formula": "Ba2DySbO6", "space_group": "Fm-3m", "property": "quasiparticle band gap", "method": {"name": "G₀W₀ from r²SCAN, without phonons or spin–orbit coupling, but for the values that name the coupling", "program": "our DFT code", "known_error": "In our tests on five crystals with 4f electrons in the core, to which it gave 4 to 7 eV, G₀W₀ from r²SCAN lay 0.4 to 2.2 eV above the measured gap, mostly an edge of absorption, which real 4f levels can lower."}, "notes": ["The 4f electrons of Dy are held in the core, so this is the gap between the other bands, and any 4f level inside it is missed. There is no harder PAW file with that core, so every run has the usual one for Dy.", "Spin–orbit coupling on Sb can narrow the gap by tenths of an eV or more where its p or d states form a band edge, above all a degenerate one.", "Excitons absorb light below this gap: by some tens of meV in a covalent semiconductor, by up to several tenths of an eV in an oxide, and by 1 to 4 eV where molecular ions or separate groups, such as NO₂⁻ or VO₄³⁻, hold them.", "Our DFT code gives the quasiparticle levels, and our own scripts extrapolate them in plane waves and k-points and interpolate them onto a denser mesh of k-points.", "Coordinates of k are in the reciprocal axes of the conventional cell.", "The remaining notes are on the crystal's structure and ground state.", "Dy is calculated as trivalent, with its 4f electrons held in the core, so their moment and levels are left out. Its PAW file is pslibrary's, regenerated with an added f projector that was set by agreement with VASP.", "The ground state's values with spin–orbit coupling are our DFT code's without it, plus the changes that VASP finds in r²SCAN, since our DFT code can't add it with our PAW files that hold 4f electrons in the core."], "caution": "Some of these results are doubtful; see the notes after them.", "values": {"band_gap_eV": 6.29, "gap_type": "direct, or nearly so", "valence_top_at": "Γ", "conduction_bottom_at": "Γ", "least_direct_gap_eV": 6.29, "numerical_error_eV": 0.06, "quasiparticle_weight_at_valence_top": 0.77, "quasiparticle_weight_at_conduction_bottom": 0.83, "gap_between_the_same_states_in_r²SCAN_eV": 4.67, "gap_between_the_same_states_with_bare_exchange_eV": 14.4, "band_gap_with_spin_orbit_eV": 6.28, "least_direct_gap_with_spin_orbit_eV": 6.28}, "measured": ["Measured: band gap 4.52 eV (UV-Vis reflectance)."], "structure": {"cell": {"a": 8.434}, "sites": [["Ba", "8c", 0.25, 0.25, 0.25], ["Dy", "4a", 0, 0, 0], ["Sb", "4b", 0.5, 0.5, 0.5], ["O", "24e", 0.2639, 0, 0]], "relaxed_in": "r²SCAN", "starting_structure": "a measured one from the Crystallography Open Database"}, "ground_state": {"method": "r²SCAN", "program": "our DFT code", "energy_above_hull_meV_per_atom": 0, "band_gap_eV": 4.67, "band_gap_with_spin_orbit_eV": 4.67, "magnetic_order_without_4f_moments": "none"}, "notes_on_the_results": {"notes": ["Other k-points, in another valley or along a flat band, lie so near an edge in energy that whether the gap is direct is too close to tell. Taken at face value, the valence band is 0.03 eV lower at a point near k = (0.5, 0, 0) than at Γ.", "On 64 k-points, with the screening and the empty bands cut off at 100 eV, G₀W₀'s gap is an unconverged 6.08 eV. Extrapolating the mesh, from 16 and 64 points, changes that by −0.01 eV. Extrapolating the basis, by runs with harder PAW files and cutoffs of up to 260 eV on a coarser mesh, and by a remainder that is fitted to higher cutoffs in small cells, changes it by +0.22 eV. The numerical error is about ±0.06 eV, mostly from the basis.", "The gap with spin–orbit coupling is G₀W₀'s, less the 0.01 eV that the coupling takes from the gap in VASP's r²SCAN on this structure. That is only an estimate. The least direct gap with it is estimated in the same way. The coupling can't be added in our DFT code, since our PAW files with 4f electrons in the core are only scalar-relativistic."]}, "run_times": {"this_property": ["Our DFT code, G₀W₀@r²SCAN quasiparticle energies with their ground state, 6 runs (10 atoms): from 8 s (4 k-points, 382 bands, 100 eV screening cutoff) to 55 s (4 k-points, 1,472 bands, 260 eV screening cutoff) on 4 vCPUs (Intel Xeon), summing to 2.6 min.", "Our DFT code, r²SCAN single point with band energies (10 atoms, 4×4×4 k-mesh, bands at 4 k-points): 10 s on 4 vCPUs (Intel Xeon).", "Together these used 11 vCPU-minutes."]}}